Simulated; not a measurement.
{"formula": "SrV13O18", "space_group": "P1", "property": "a calculation that gave no result", "of": {"calculation": "a slab", "settings": {"faces": 3, "most_electrons": 3000, "hybrid_electrons": 1200, "states": true, "thickness": 12, "hybrid": true}, "face": "(-1 1 1)", "cut": "1 of 3"}, "method": {"name": "a slab, for the crystal as relaxed in r²SCAN+U (U = 1 eV on V)", "program": "dft"}, "notes": ["The remaining notes are on the crystal's structure and ground state.", "In our tests on oxides, the gap in r²SCAN with a U missed measured ones by 0.5 eV on average, and was about as often too wide as too narrow.", "r²SCAN+U can choose the wrong magnetic order, or give one to a crystal that really has none.", "With a U, an order of the d orbitals can distort a crystal far more than it really does."], "structure": {"cell": {"a": 7.136, "b": 7.753, "c": 7.77, "alpha": 110.53, "beta": 107.2, "gamma": 108.67}, "sites": [["Sr", "1a", 0, 0, 0], ["V", "1a", 0.0537, 0.1978, 0.4991], ["V", "1a", 0.1024, 0.6746, 0.1858], ["V", "1a", 0.234, 0.6434, 0.584], ["V", "1a", 0.329, 0.5727, 0.943], ["V", "1a", 0.3662, 0.0501, 0.619], ["V", "1a", 0.4249, 0.5103, 0.3079], ["V", "1a", 0.4872, 0.9987, 0.989], ["V", "1a", 0.5568, 0.4887, 0.6765], ["V", "1a", 0.6064, 0.9557, 0.368], ["V", "1a", 0.6492, 0.4276, 0.052], ["V", "1a", 0.7453, 0.3729, 0.4178], ["V", "1a", 0.8635, 0.3087, 0.7937], ["V", "1a", 0.9244, 0.8115, 0.4909], ["O", "1a", 0.0399, 0.4603, 0.6765], ["O", "1a", 0.0878, 0.9371, 0.3538], ["O", "1a", 0.1522, 0.4205, 0.0463], ["O", "1a", 0.2012, 0.9016, 0.7418], ["O", "1a", 0.255, 0.3772, 0.4229], ["O", "1a", 0.3149, 0.828, 0.1012], ["O", "1a", 0.3624, 0.3302, 0.7753], ["O", "1a", 0.3889, 0.7817, 0.4429], ["O", "1a", 0.4591, 0.2623, 0.1531], ["O", "1a", 0.5135, 0.7357, 0.8428], ["O", "1a", 0.5809, 0.2197, 0.5377], ["O", "1a", 0.6148, 0.6808, 0.2202], ["O", "1a", 0.6596, 0.1625, 0.8771], ["O", "1a", 0.7246, 0.6392, 0.5692], ["O", "1a", 0.7694, 0.1123, 0.2525], ["O", "1a", 0.8339, 0.5682, 0.9308], ["O", "1a", 0.8835, 0.0635, 0.63], ["O", "1a", 0.9389, 0.5455, 0.3219]], "relaxed_in": "r²SCAN+U (U = 1 eV on V)", "starting_structure": "a calculated one from the Materials Project"}, "ground_state": {"method": "r²SCAN+U", "program": "dft", "energy_above_hull_meV_per_atom": 4, "magnetic_order": "antiferromagnetic"}, "notes_on_the_results": {"notes": ["The slab of (-1 1 1) gave no values. A run needed more time or memory than it was given.", "The remaining notes are on the crystal's structure and ground state.", "The crystal's relaxation began in space group R-3 with 32 atoms in the primitive cell, and didn't keep that symmetry."]}, "run_times": {"this_calculation": ["The learned potential PET-OMat, first guess at the structure, which DFT may not use (64 atoms): 11 s on 4 vCPUs (Intel Xeon).", "The learned potential PET-OMat, screening and relaxations of candidate slabs, 6 runs: from 10 s (at most 96 atoms) to 13 min (at most 200 atoms, 11 faces) on 16 vCPUs (AMD EPYC), summing to 25 min.", "r²SCAN+U single point, unfinished, 2 runs (320 atoms, spin-polarised, cell with vacuum): 5.9 h (28 k-points) and 6.5 h (8 k-points) on 32 vCPUs (Intel Xeon).", "r²SCAN+U single point, 5 runs (320 atoms, spin-polarised, cell with vacuum): from 36 min (8 k-points) to 3.1 h (9 k-points) on 32 vCPUs, summing to 11 h.", "r²SCAN+U single point, 3 runs (64 atoms, spin-polarised): from 3.3 min to 3.8 min (both of those: 64 k-points) on 16 vCPUs (AMD EPYC), summing to 11 min.", "r²SCAN+U single point, out of memory, 5 runs (320 atoms, spin-polarised, cell with vacuum): from 30 s (25 k-points) to 2.6 min (9 k-points) on 32 vCPUs (Intel Xeon), summing to 5.3 min.", "r²SCAN+U single point with band energies, 2 runs (64 atoms, bands at 1 k-point, spin-polarised): 45 s (12 k-points) and 97 s (32 k-points) on 16 vCPUs (AMD EPYC).", "HSE06 single point with band energies (64 atoms, 8 k-points, bands at 3 k-points, spin-polarised): 4.7 min on 32 vCPUs (AMD EPYC).", "Together these used 753 vCPU-hours."]}}